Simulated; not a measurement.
{"formula": "K3TlPd3O8", "space_group": "C2/m", "property": "Bader charges", "method": {"name": "r²SCAN, with Bader's analysis of the density", "program": "our DFT code", "known_error": "In our tests on over 100 crystals, our DFT code's and VASP's mean charges of an element differed by 0.01 e in the median, and by about 0.3 e at most, in perchlorates, where our DFT code's match a calculation with all the electrons."}, "notes": ["Sites are numbered by element in the order of the structure's list, and are given only where an element's atoms differ by 0.05 e or more.", "A Bader charge is not an oxidation state: in a salt it's usually smaller, and in an alloy it also counts how the atoms share the space.", "Our own script averages the atoms' charges, and gives any maximum of the density on a bond between two like atoms of a non-metal or metalloid to those atoms.", "The values leave out spin–orbit coupling."], "caution": "The crystal's structure or ground state is in some doubt; see the notes after the results.", "structure": {"cell": {"a": 11.869, "b": 6.275, "c": 6.76, "beta": 117.49}, "sites": [["K", "2a", 0, 0, 0], ["K", "4e", 0.25, 0.25, 0], ["Tl", "2c", 0, 0, 0.5], ["Pd", "2d", 0, 0.5, 0.5], ["Pd", "4f", 0.25, 0.25, 0.5], ["O", "4i", 0.2319, 0, 0.2956], ["O", "4i", 0.233, 0, 0.6785], ["O", "8j", 0.0565, 0.2756, 0.3535]], "relaxed_in": "r²SCAN", "starting_structure": "a calculated one from the Alexandria database"}, "values": {"mean_charges_e": {"K": 0.84, "Tl": 1.4, "Pd": 1.28, "O": -0.97}, "charges_of_unlike_sites_e": {"Pd1": 0.94, "Pd2": 1.44}, "mean_basin_volumes_Å3": {"K": 18.7, "Tl": 17.2, "Pd": 13.3, "O": 13.3}}, "ground_state": {"method": "r²SCAN", "program": "our DFT code", "energy_above_hull_meV_per_atom": 63, "magnetic_order": "none"}, "notes_on_the_results": {"notes": ["The remaining notes are on the crystal's structure and ground state.", "In our tests on compounds of Rh, Ir, Pd, Pt or Au with oxygen or a halogen, so narrow a gap in r²SCAN was typically 45 to 65% narrower than HSE06's, which may itself be too wide."]}, "run_times": {"this_property": ["Our DFT code, r²SCAN single point with Bader charges (15 atoms, 180 k-points): 16 s on 16 vCPUs (Intel Xeon)."]}}